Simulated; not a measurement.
{"formula": "TiCr2", "space_group": "P6_3/mmc", "property": "surface energy and work function", "of": {"face": "(0 0 0 1)", "terminations": ["Ti, with Cr at 0.47 Å beneath it as cut", "3 Cr, with Ti at 1.48 Å beneath it as cut"]}, "method": {"name": "r²SCAN on a slab", "program": "dft", "known_error": "In our r²SCAN tests, work functions were 0.2 eV too low on average and up to 0.7 (37 faces of 16 crystals), and five elements' mean surface energies within 21% of measurement; compounds' are untested."}, "notes": ["The slab has no spin, so any moment that Cr would take up at the face is left out.", "The surface stress is rough: in our test on one face of a metal, it went from 0.8 to 1.9 N/m with the mesh and the thickness.", "The cut breaks 44.1 Ti–Cr (2.78 to 2.84 Å), 14.7 Cr–Cr (2.41 Å) and 4.9 Ti–Ti (2.95 Å) bonds per nm², for the two new faces together.", "The slab's two sides differ, so its energy and stress are their means, and any pair of numbers is in the order of the terminations.", "The slab is bare and stoichiometric. A learned potential (PET-OMat) chose its cut and starting positions, from which r²SCAN relaxed it, with its middle held. A reconstruction may have been missed, and no other thickness was tried.", "The remaining notes are on the crystal's structure and ground state.", "A real form can lie above another if it is made at high pressure or temperature. DFT can also misrank two forms, as r²SCAN puts rutile above anatase, and hcp Co above bcc.", "r²SCAN puts the magnetic metals Cr, Fe and Co too low in energy beside many of their compounds, so one that has been made can seem unstable, most of all where that element is among its competing phases."], "caution": "The crystal's structure or ground state is in some doubt; see the notes after the results.", "values": {"mean_surface_energy_J_per_m2": 3.38, "work_function_eV": [3.62, 4.86], "mean_tensile_surface_stress_averaged_over_directions_N_per_m": 2.2, "outer_atoms_move_out_from_slab_middle_A": [{"Ti": -0.12}, {"Cr": -0.06}]}, "structure": {"cell": {"a": 4.856, "c": 7.784}, "sites": [["Ti", "4f", "1/3", "2/3", 0.0604], ["Cr", "2a", 0, 0, 0], ["Cr", "6h", 0.8301, 0.6602, 0.25]], "relaxed_in": "r²SCAN", "starting_structure": "a measured one from the Crystallography Open Database", "slab": {"atoms": 24, "thickness_A": 15.6, "surface_cell": {"a": 4.86, "b": 4.86, "gamma": 120.0}}}, "ground_state": {"method": "r²SCAN", "program": "dft", "energy_above_hull_meV_per_atom": 103, "magnetic_order": "none"}, "notes_on_the_results": {"notes": ["Another cut of this face gives 3.36 J/m².", "The remaining notes are on the crystal's structure and ground state.", "Its volume ends 6% smaller than in the measured structure from which it began, which is beyond the usual error.", "Another structure of this formula, one from the Materials Project in space group Fd-3m, lies 21 meV per atom below the crystal."]}, "run_times": {"this_property": ["The learned potential PET-OMat, first guess at the structure, which DFT may not use (12 atoms): 9 s on 4 vCPUs (Intel Xeon).", "The learned potential PET-OMat, screening and relaxations of candidate slabs, 3 runs (at most 112 atoms): from 70 s (1 face) to 2.8 min (12 faces) on 16 vCPUs (Intel Xeon), summing to 5.2 min.", "r²SCAN relaxation in a fixed cell, 5 runs (cell with vacuum): from 27 s (24 atoms, 64 k-points, 6 steps) to 5.8 min (72 atoms, 16 k-points, 8 steps) on 16 vCPUs, summing to 11 min.", "r²SCAN single point, 8 runs: from 21 s (24 atoms, 144 k-points, cell with vacuum) to 4.5 min (72 atoms, 36 k-points, cell with vacuum) on 16 vCPUs, summing to 11 min.", "r²SCAN single point, 2 runs (12 atoms, 1,296 k-points): 64 s to 6.5 min each on 4 vCPUs (Intel Xeon).", "Together these used 7.8 vCPU-hours.", "These runs were for 5 cuts of its faces together."]}}